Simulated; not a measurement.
{"formula": "AgAlSe2", "space_group": "P4_2/m", "property": "relaxed structure and formation energy", "method": {"name": "r²SCAN+rVV10", "program": "dft", "known_error": "On compounds with a large volume per atom in our tests, it missed measured formation enthalpies by 0.06 eV per atom and volumes by 1.7% on average. Its competing phases and elements may have used any of our builds. Put on one zero, their energies agreed within 0.13 meV per atom in nine of ten, but about one magnetic run in fifty ended in another state."}, "notes": ["A learned potential took the relaxation's first steps, and DFT finished it. No distortion of lower symmetry was looked for, except any that an order of spins or orbitals brings, so the crystal may be unstable against one.", "The hull is built from a list of measured and predicted phases of these elements, in the same method. Most of those were relaxed by a learned potential and then loosely by DFT, which in a few left the potential's cell as it was.", "In our tests the cohesive energies of 22 transition metals missed by 0.4 eV per atom on average, and a compound carries its elements' errors in proportion.", "The formation energy is relative to fcc Ag, fcc Al and trigonal Se.", "r²SCAN+rVV10 puts Cu's and Ag's filled d levels too high, so such a compound's gap is typically 0.6 to 1.1 eV too narrow, and can close."], "structure": {"cell": {"a": 6.095, "c": 6.073}, "sites": [["Ag", "2c", 0, 0.5, 0], ["Al", "2e", 0, 0, 0.25], ["Se", "4j", 0.2521, 0.177, 0]], "relaxed_in": "r²SCAN+rVV10", "before_relaxation": {"source": "a calculated one from the Open Quantum Materials Database", "space_group": "P4_2/m", "cell": {"a": 6.294, "c": 6.188}, "sites": [["Ag", "2c", 0, 0.5, 0], ["Al", "2e", 0, 0, 0.25], ["Se", "4j", 0.2389, 0.1796, 0]]}}, "values": {"formation_energy_eV_per_atom": -0.615, "energy_above_hull_meV_per_atom": 97, "cohesive_energy_eV_per_atom": 3.69, "band_gap_eV": 2.68, "gap_is_direct": false, "least_direct_gap_eV": 3.13, "density_g_per_cm3": 4.31, "volume_Å3_per_atom": 28.2, "magnetic_order": "none", "dimensions_of_bonding": 3, "is_polar": false, "nearest_neighbours_Å": {"Al–Se": 2.41, "Ag–Se": 2.5}, "neighbours": {"Ag": "2 Se at 2.50 Å (180° apart) [4 more Se at 3.56 Å]", "Al": "4 Se at 2.41 Å [AlSe₄ tetrahedron, angles 102 to 113°]", "Se": "2 Al at 2.41 Å and 1 Ag at 2.50 Å"}, "shortest_distances_of_other_pairs_Å": {"Al–Al": 3.04, "Ag–Al": 3.4}, "lowest_mixture_of_other_formulas": [{"formula": "AgAl5Se8", "space_group": "C2", "share_of_atoms": 0.636, "formation_energy_eV_per_atom": -0.904, "structure_is_by_analogy": true}, {"formula": "Ag9AlSe6", "space_group": "P2_13", "share_of_atoms": 0.364, "formation_energy_eV_per_atom": -0.27, "structure_is_from": "the Materials Project"}], "energy_above_that_mixture_meV_per_atom": 58}, "measured": ["Measured on AgAlSe2 (chalcopyrite, I-42d): band gap 2.55 eV.", "Measured on AgAlSe2 (I-42d): band gap 2.7 eV (powder, diffuse reflectance).", "Measured on AgAlSe2 (I-42d): band gap 2.55 eV.", "Measured on AgAlSe2 (chalcopyrite, I-42d): density 5.07 g/cm³ (X-ray).", "Measured on AlAgSe2 (I-42d): volume 23.83 Å³/atom (diffraction)."], "notes_on_the_results": {"notes": ["Through its 4 Se, Al shares edges with 2 Al. That count leaves out Ag.", "The crystal lies 97 meV per atom above another structure of this formula, a measured one (COD 1509160) in space group I-42d. That structure has a formation energy of −0.712 eV per atom and 24.2 Å³ per atom, and is listed with 8 atoms in its primitive cell. On its own mesh of k-points, that structure's gap is 1.8 eV in r²SCAN+rVV10.", "No moments survive from a start with parallel spins.", "The band gap is indirect, from R to Γ. The least direct gap lies at a point near k = (0, 0, 0.07). Here k is in the reciprocal axes of the conventional cell."]}, "run_times": {"relaxation_and_ground_state": ["The learned potential PET-MAD, first guess at the structure, which DFT may not use (8 atoms): 16 s on 4 vCPUs (AMD EPYC).", "r²SCAN+rVV10 single point, 2 runs (8 atoms): 9 s (36 k-points, spin-polarised) and 10 s (180 k-points) on 4 vCPUs (AMD EPYC).", "r²SCAN+rVV10 relaxation (8 atoms, 36 k-points, 6 steps): 12 s on 4 vCPUs (AMD EPYC).", "r²SCAN+rVV10 single point with band energies, 3 runs (8 atoms, 48 k-points): from 6 s (bands at 6 k-points) to 10 s (bands at 62 k-points) on 4 vCPUs (AMD EPYC), summing to 23 s.", "Together these used 4.7 vCPU-minutes."]}}